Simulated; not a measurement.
{"series": "Guests making the same hops into vacancies of amorphous ZrB₂, in which only the guest changes", "guest": "B", "host": "amorphous ZrB₂", "what": "One B atom on a site of Zr, hopping into a vacancy of that site's element beside it. A real glass needn't diffuse by vacancies, which can close up, above all when it's warm.", "method": "Plane-wave PAW DFT in our DFT code, in neutral cells at the host's own lattice, with a Gaussian smearing of 0.1 eV and no vibrational terms. r²SCAN relaxed the atoms to about 0.025 eV/Å, and ran climbing-image elastic bands to 0.06, at the one k-point (¼, ¼, ¼) and without the program's default test that a top has only one unstable direction. Its energies are single points with a search for lower electronic states, on a shifted 2×2×2 mesh, with a smooth cutoff centred on 510 eV, and are extrapolated to no smearing. PBEsol and RPBE have the same structures, scaled to the host's volume in that functional, with no relaxation or search of their own, so a very low barrier can come out negative. They start from r²SCAN's state, or for a foreign guest from V to Ni afresh, with a moment on it.", "search": "The learned potential PET-MAD-S 1.6 tried 24 random vacancies, each with up to three of its nearest like atoms. 23 stayed open at both ends of a hop with a barrier, and each took its easiest such hop. r²SCAN ran 12 of them for the host's own atom, and these are among those that it confirmed. So they aren't a fair sample of all its sites, and probably favour that atom over a guest. A guest starts from that atom's band. The potential also relaxed three bowed paths for it, and r²SCAN ran the lowest that went another way, if that was about as low. Other neighbours' hops, and the vacancy's way back round the guest, weren't tried.", "definitions": "The substitution energy is that of exchanging a host atom for the guest, with both elements as reservoirs. It and the binding count from any lower state to which the host relaxed once its atom was put back (host_settled_by_eV). A vacancy's formation energy is against its own element too. The binding is positive where the guest makes the vacancy cheaper to form. The barrier is the path's top over its start. The activation over the host's own atom is the guest's barrier, less that atom's on the same hop and less the binding. An element's reference is its crystal, relaxed in each functional: α-rhombohedral B; hexagonal close-packed Zr. A rate is (kT/h) exp(−barrier/kT), with that prefactor assumed, for a guest that is already at the start. It ignores the hop back, and so is no rate of diffusion. Neighbours lie within 0.45 Å of the sum of the two covalent radii. Charges and volumes are Bader's, and are null where the program warned of unstable basins at or beside the guest, and for Be, whose charges proved erratic. Moments are Hirshfeld's, and in a host that is otherwise no magnet a small one on the cell alone may be an artefact. atoms_near lists those within 3.6 Å of the guest, by their x, y and z from it in Å. band is at the one k-point, and gives each image's distance of the guest from its start in Å, and its energy in eV. Of the other bands, an unfinished one was usually stopped as too high, so its top is no saddle, and one to no well ends under 0.05 eV below its top. band's_warnings are the program's own codes. estimated_change_at_a_relaxed_volume_eV comes from the pressures and the bulk modulus, and isn't included in any value.", "lab_check": "This sort of host hasn't been checked. In metallic glasses, changes between guests in the main method's mean activation over the host's own atom missed those in measured activation energies of diffusion by 105% of their size.", "known_errors": "Sites differ, and one guest's barriers in one host scatter by a median 60% of their mean. A missed path leaves a barrier too high. Twice as many bowed paths from another seed moved 48 barriers by a mean of 0.000 eV (0.0% of their mean size). Going from the one k-point to the mesh moved 1309 barriers of voids and vacancies by a mean of 0.05 eV (5% of their mean size), and a 3×3×3 mesh then moved 16 voids' barriers by a mean of 0.02 eV (1% of their mean size). VASP's r²SCAN, on the same structures, differed from 23 barriers by a mean of 0.005 eV (0.5% of their mean size). The test of a top's order left 13 voids' barriers unchanged, 12 of them in metallic glasses. Three more, in trial cells of nitrides, gave no comparison, as the repeat found a lower start. No larger cell was tried.", "the_host": {"cells": "3 periodic cells with no surface, chosen from four or five for a low energy and no strong Bragg peak, though so small a cell can be partly ordered or demixed. Learned potentials quenched them from the melt (NEP89, under 1 GPa, at about 9 and 40 K/ps). The learned PET-MAD-S 1.6 annealed each briefly and kept whichever of 600 or more local disturbances, swaps of unlike atoms among them, lowered it, and r²SCAN relaxed it to about zero stress. Such a glass can still settle further, and a deposited film can be more porous, less pure or crystalline.", "atoms_in_a_cell": {"B": 80, "Zr": 40}, "in_r²SCAN_without_spin": {"density_g_cm3": 5.58, "one_cell's_rough_bulk_modulus_GPa": 190, "states_at_the_Fermi_level_per_eV_and_atom": 0.25, "mean_Bader_charges_e": {"B": -0.79, "Zr": 1.57}}}, "over_the_hops": {"on_Zr_sites": {"substitution_energy_eV": {"count": 4, "mean": {"r²SCAN": 3.52, "PBEsol": 3.77, "RPBE": 3.38}, "r²SCAN's_range": [2.66, 4.0], "r²SCAN's_standard_error": 0.3, "methods'_agreement_beyond_0.05_eV": {"on_each_member's_sign": {"agree": 4, "disagree": 0}, "on_each_pair's_order": {"agree": 5, "disagree": 0, "too_close_to_tell": 1}}}, "binding_to_the_vacancy_eV": {"count": 3, "mean": {"r²SCAN": -0.16, "PBEsol": -0.02, "RPBE": -0.12}, "r²SCAN's_range": [-0.64, 0.62], "r²SCAN's_standard_error": 0.39, "methods'_agreement_beyond_0.05_eV": {"on_each_member's_sign": {"agree": 2, "disagree": 0, "too_close_to_tell": 1}, "on_each_pair's_order": {"agree": 3, "disagree": 0}}}, "barrier_eV": {"count": 3, "mean": {"r²SCAN": 0.77, "PBEsol": 0.7, "RPBE": 0.72}, "r²SCAN's_range": [0.13, 1.26], "methods'_agreement_beyond_0.05_eV": {"on_each_member's_sign": {"agree": 3, "disagree": 0}, "on_each_pair's_order": {"agree": 3, "disagree": 0}}}, "activation_over_the_host's_own_atom_eV": {"count": 3, "mean": {"r²SCAN": -0.29, "PBEsol": -0.58, "RPBE": -0.41}, "r²SCAN's_range": [-1.58, 1.05], "r²SCAN's_standard_error": 0.76, "methods'_agreement_beyond_0.05_eV": {"on_each_member's_sign": {"agree": 3, "disagree": 0}, "on_each_pair's_order": {"agree": 3, "disagree": 0}}}}}, "hops": [{"hop": 1, "cell": 1, "between_sites_of": "Zr", "left_the_site": "With no vacancy beside it, the guest slid 1.2 Å off the site.", "doubts": ["At the start, the guest lies over 1 Å from its place in the hop of the host's own atom.", "Some of these results are doubtful; see the notes after them."], "barrier_eV": {"r²SCAN": 0.13, "PBEsol": 0.18, "RPBE": 0.16}, "end_over_start_eV": {"r²SCAN": -0.2, "PBEsol": -0.28, "RPBE": -0.2}, "substitution_energy_eV": {"r²SCAN": 3.69, "PBEsol": 3.86, "RPBE": 3.5}, "binding_to_the_vacancy_eV": {"r²SCAN": 0.62, "PBEsol": 0.59, "RPBE": 0.57}, "activation_over_the_host's_own_atom_eV": {"r²SCAN": -1.58, "PBEsol": -1.61, "RPBE": -1.52}, "barrier_of_the_host's_own_atom_eV": {"r²SCAN": 1.09, "PBEsol": 1.2, "RPBE": 1.11}, "vacancy's_formation_energy_with_no_guest_eV": {"r²SCAN": 4.15, "PBEsol": 4.43, "RPBE": 3.87}, "log10_of_the_hop's_rate_per_s": {"100 °C": {"r²SCAN": 11.1, "PBEsol": 10.5, "RPBE": 10.7, "spread": 0.6}, "400 °C": {"r²SCAN": 12.1, "PBEsol": 11.8, "RPBE": 11.9, "spread": 0.3}}, "in_r²SCAN": {"with_no_vacancy": {"distance_from_the_site_Å": 1.2, "neighbours": {"B": {"count": 3, "shortest_Å": 1.75, "mean_Å": 1.83}, "Zr": {"count": 4, "shortest_Å": 2.36, "mean_Å": 2.61}}, "charge_e": -0.56, "volume_Å³": 12.2, "moment_μB": 0.0}, "at_the_start": {"neighbours": {"B": {"count": 3, "shortest_Å": 1.73, "mean_Å": 1.77}, "Zr": {"count": 3, "shortest_Å": 2.35, "mean_Å": 2.38}}, "charge_e": -0.65, "volume_Å³": 11.8, "moment_μB": 0.0, "atoms_near": "B 0.57 0.53 -1.54; B 1.20 -1.02 -0.82; B 0.00 0.64 1.70; Zr 2.06 1.06 0.37; Zr -0.76 2.24 0.12; Zr 0.38 -1.79 1.57; B 0.14 -2.41 -1.06; B -0.82 -0.24 2.91; B 1.35 2.01 -1.85; B -1.59 -2.18 -1.52; B 2.91 -1.32 -0.35; B 0.73 2.26 2.18; B -2.29 -0.68 -2.22; Zr -0.07 -1.12 -3.21; B 0.72 1.16 -3.21; B -1.03 -3.37 -0.20"}, "at_the_top": {"neighbours": {"B": {"count": 3, "shortest_Å": 1.66, "mean_Å": 1.85}, "Zr": {"count": 2, "shortest_Å": 2.43, "mean_Å": 2.43}}, "charge_e": -0.35, "volume_Å³": 11.6, "moment_μB": 0.0, "atoms_near": "B 1.40 0.65 -0.60; B -1.48 -0.42 -0.86; B 1.93 -0.88 0.16; B -0.88 -2.08 -0.38; B 0.84 -2.23 0.08; Zr 0.64 -0.97 -2.13; Zr -0.13 2.12 1.18; B -2.58 -1.47 -0.02; B 2.08 2.15 -0.74; B 1.63 1.37 -2.24; Zr 0.95 -1.51 2.55; B -1.63 0.11 -2.72; B 0.69 0.89 3.03; Zr 2.66 1.12 1.49; B -0.36 -3.21 0.96"}, "moving_most_across_the_top": "the guest", "at_the_end": {"neighbours": {"B": {"count": 4, "shortest_Å": 1.75, "mean_Å": 1.86}, "Zr": {"count": 3, "shortest_Å": 2.36, "mean_Å": 2.61}}, "charge_e": -0.38, "volume_Å³": 10.2, "moment_μB": 0.0}, "jump_Å": 2.74, "neighbours_left_behind": 4, "other_atoms_that_moved_over_1_Å": [], "band": [[0.0, 0.0], [0.6, 0.25], [1.0, 0.23], [1.3], [1.8, 0.04], [2.5, 0.1], [2.7, -0.02]], "other_bands'_tops_eV": ["0.33"], "moved_with_spin": false, "rise_in_the_cell's_pressure_from_start_to_top_GPa": -0.34, "estimated_change_at_a_relaxed_volume_eV": {"barrier": -0.02}}, "notes_on_the_results": {"doubts": ["At the end, the guest lies over 1 Å from its place in the hop of the host's own atom."]}}, {"hop": 2, "cell": 1, "between_sites_of": "Zr", "left_the_site": "With no vacancy beside it, the guest slid 1.3 Å off the site.", "doubts": ["At the start, the guest lies over 1 Å from its place in the hop of the host's own atom.", "Some of these results are doubtful; see the notes after them."], "barrier_eV": {"r²SCAN": 0.92, "PBEsol": 0.82, "RPBE": 0.82}, "end_over_start_eV": {"PBEsol": 0.36, "RPBE": 0.32}, "substitution_energy_eV": {"r²SCAN": 4.0, "PBEsol": 4.58, "RPBE": 3.88}, "binding_to_the_vacancy_eV": {"r²SCAN": -0.46, "PBEsol": -0.04, "RPBE": -0.35}, "activation_over_the_host's_own_atom_eV": {"r²SCAN": -0.32, "PBEsol": -1.09, "RPBE": -0.55}, "barrier_of_the_host's_own_atom_eV": {"r²SCAN": 1.7, "PBEsol": 1.94, "RPBE": 1.72}, "vacancy's_formation_energy_with_no_guest_eV": {"r²SCAN": 3.8, "PBEsol": 4.2, "RPBE": 3.57}, "log10_of_the_hop's_rate_per_s": {"100 °C": {"r²SCAN": 0.5, "PBEsol": 1.9, "RPBE": 1.8, "spread": 1.4}, "400 °C": {"r²SCAN": 6.3, "PBEsol": 7.0, "RPBE": 7.0, "spread": 0.7}}, "in_r²SCAN": {"with_no_vacancy": {"distance_from_the_site_Å": 1.3, "neighbours": {"B": {"count": 4, "shortest_Å": 1.68, "mean_Å": 1.82}, "Zr": {"count": 4, "shortest_Å": 2.62, "mean_Å": 2.79}}, "charge_e": -0.4, "volume_Å³": 11.7, "moment_μB": 0.0}, "at_the_start": {"neighbours": {"B": {"count": 3, "shortest_Å": 1.66, "mean_Å": 1.82}, "Zr": {"count": 4, "shortest_Å": 2.48, "mean_Å": 2.73}}, "charge_e": -0.61, "volume_Å³": 13.7, "moment_μB": 0.0, "atoms_near": "B -1.14 -0.14 -1.20; B 0.01 1.48 -1.08; B -1.81 -0.56 0.53; Zr 1.49 -0.43 -1.93; Zr -0.42 -2.51 -0.47; B -1.88 0.51 2.11; Zr -2.21 1.85 -0.03; Zr 2.26 1.90 0.06; B 0.14 3.05 -0.16; B 1.23 -2.77 1.44; Zr -1.17 -2.17 2.42; B -0.90 0.10 3.38; Zr -0.26 2.56 2.41; B -0.78 3.03 -1.67; B 2.60 -2.28 -0.94"}, "at_the_top": {"neighbours": {"B": {"count": 2, "shortest_Å": 1.88, "mean_Å": 1.94}, "Zr": {"count": 2, "shortest_Å": 2.34, "mean_Å": 2.42}}, "charge_e": -0.51, "volume_Å³": 13.9, "moment_μB": 0.0, "atoms_near": "B 0.52 -1.57 0.89; B -1.44 0.75 -1.16; Zr -1.16 -1.80 -0.94; Zr 0.82 0.47 -2.31; B -2.52 0.29 0.20; B 0.66 -0.90 2.49; B 2.42 -1.34 0.21; B 2.01 -1.39 -1.40; B -0.66 2.38 -1.48; B 1.31 -2.74 -0.38; Zr -1.94 -1.27 2.03; Zr 1.66 2.84 -0.33; B -2.54 1.36 1.74; B 0.19 0.32 3.47; B -1.53 1.01 3.00; B 0.22 -2.47 2.59"}, "moving_most_across_the_top": "the guest", "at_the_end": {"neighbours": {"B": {"count": 4, "shortest_Å": 1.72, "mean_Å": 1.76}, "Zr": {"count": 2, "shortest_Å": 2.49, "mean_Å": 2.68}}, "charge_e": -0.46, "volume_Å³": 11.9, "moment_μB": 0.0}, "jump_Å": 4.5, "neighbours_left_behind": 7, "other_atoms_that_moved_over_1_Å": [], "band": [[0.0, 0.0], [0.8, 0.69], [1.2, 0.94], [2.2, -0.72], [2.4, -0.03], [2.9, 0.04], [3.6, 0.56], [4.5, 0.26]], "band's_warnings": ["neb_end_point"], "other_bands'_tops_eV": ["0.94"], "moved_with_spin": false, "rise_in_the_cell's_pressure_from_start_to_top_GPa": -0.07, "estimated_change_at_a_relaxed_volume_eV": {"barrier": 0.0}}, "notes_on_the_results": {"doubts": ["Between its ends the band dips 0.7 eV below both, so the barrier isn't that of leaving the lowest state on the way.", "At the end, the guest lies over 1 Å from its place in the hop of the host's own atom."]}}, {"hop": 3, "cell": 2, "between_sites_of": "Zr", "no_barrier": "The guest hardly rests at its start, as its path rises by under 0.05 eV, on the band or in the single points.", "left_the_site": "With no vacancy beside it, the guest slid 1.2 Å off the site.", "no_binding": "The pair falls from its start with hardly any barrier, so that is no resting place.", "doubts": ["At the start, the guest lies over 1 Å from its place in the hop of the host's own atom."], "substitution_energy_eV": {"r²SCAN": 3.74, "PBEsol": 3.85, "RPBE": 3.59}, "barrier_of_the_host's_own_atom_eV": {"r²SCAN": 1.54, "PBEsol": 1.71, "RPBE": 1.58}, "vacancy's_formation_energy_with_no_guest_eV": {"r²SCAN": 5.12, "PBEsol": 5.4, "RPBE": 4.78}, "in_r²SCAN": {"with_no_vacancy": {"distance_from_the_site_Å": 1.2, "neighbours": {"B": {"count": 3, "shortest_Å": 1.65, "mean_Å": 1.74}, "Zr": {"count": 2, "shortest_Å": 2.37, "mean_Å": 2.48}}, "charge_e": -0.49, "volume_Å³": 10.9, "moment_μB": 0.0}, "at_the_start": {"neighbours": {"B": {"count": 3, "shortest_Å": 1.62, "mean_Å": 1.72}, "Zr": {"count": 1, "shortest_Å": 2.36, "mean_Å": 2.36}}, "charge_e": -0.38, "volume_Å³": 11.8, "moment_μB": 0.0, "atoms_near": "B 1.45 0.31 -0.66; B -0.62 -1.59 0.30; B 0.23 1.55 -0.91; Zr -0.68 -0.88 -2.09; B -1.56 -1.17 1.76; B 0.63 1.00 2.85; B 0.62 -3.02 -0.09; Zr 2.18 1.86 1.18; B -2.83 -0.12 1.27; B 3.11 -0.06 -0.17; Zr -2.80 1.53 -0.55; B -1.01 -3.03 -0.72; B -0.66 3.05 -1.10; B -0.22 2.40 2.55; Zr 2.32 -1.80 -1.93"}}}, {"hop": 4, "cell": 3, "between_sites_of": "Zr", "left_the_site": "With no vacancy beside it, the guest slid 1.0 Å off the site.", "doubts": ["Some of these results are doubtful; see the notes after them."], "barrier_eV": {"r²SCAN": 1.26, "PBEsol": 1.1, "RPBE": 1.19}, "end_over_start_eV": {"r²SCAN": -0.39, "PBEsol": -0.5, "RPBE": -0.43}, "substitution_energy_eV": {"r²SCAN": 2.66, "PBEsol": 2.8, "RPBE": 2.55}, "binding_to_the_vacancy_eV": {"r²SCAN": -0.64, "PBEsol": -0.61, "RPBE": -0.57}, "activation_over_the_host's_own_atom_eV": {"r²SCAN": 1.05, "PBEsol": 0.97, "RPBE": 0.84}, "barrier_of_the_host's_own_atom_eV": {"r²SCAN": 0.85, "PBEsol": 0.74, "RPBE": 0.92}, "vacancy's_formation_energy_with_no_guest_eV": {"r²SCAN": 3.72, "PBEsol": 4.1, "RPBE": 3.45}, "log10_of_the_hop's_rate_per_s": {"100 °C": {"r²SCAN": -4.2, "PBEsol": -2.0, "RPBE": -3.1, "spread": 2.2}, "400 °C": {"r²SCAN": 3.7, "PBEsol": 4.9, "RPBE": 4.3, "spread": 1.2}}, "in_r²SCAN": {"with_no_vacancy": {"distance_from_the_site_Å": 1.0, "neighbours": {"B": {"count": 4, "shortest_Å": 1.72, "mean_Å": 1.82}, "Zr": {"count": 3, "shortest_Å": 2.44, "mean_Å": 2.5}}, "charge_e": -0.46, "volume_Å³": 9.3, "moment_μB": 0.0}, "at_the_start": {"neighbours": {"B": {"count": 4, "shortest_Å": 1.76, "mean_Å": 1.84}, "Zr": {"count": 2, "shortest_Å": 2.5, "mean_Å": 2.52}}, "charge_e": -0.18, "volume_Å³": 10.6, "moment_μB": 0.0, "atoms_near": "B -1.09 -0.35 -1.34; B 1.69 0.07 -0.66; B 0.56 -0.96 -1.50; B -0.82 0.12 1.74; Zr 0.29 1.64 -1.86; Zr -2.09 1.45 0.15; B 0.48 -0.58 2.66; B -2.37 -0.83 1.39; Zr -0.85 -2.88 -0.76; B 3.16 -0.04 0.16; B -2.03 0.78 -2.37; Zr 2.21 -2.38 -0.22; B -1.24 1.86 2.40; B 0.41 -3.13 1.30; B 1.26 -2.17 2.35; B -0.87 3.40 -0.49"}, "at_the_top": {"neighbours": {"B": {"count": 2, "shortest_Å": 1.78, "mean_Å": 1.8}, "Zr": {"count": 2, "shortest_Å": 2.59, "mean_Å": 2.74}}, "charge_e": -0.23, "volume_Å³": 14.2, "moment_μB": 0.0, "atoms_near": "B -1.33 -0.23 1.16; B 0.30 -0.88 1.57; B 1.63 -0.53 -1.74; Zr -2.28 1.02 -0.69; B -1.53 1.49 1.61; B -1.35 -0.97 -2.29; B 0.35 -1.52 -2.42; Zr 0.07 1.06 -2.68; B -2.71 -1.18 0.56; B 2.93 -0.51 -0.69; B 1.01 -2.61 1.46; B -1.19 2.95 0.56; B 0.79 -0.76 3.20; B -1.06 2.97 -1.39; Zr 2.84 -0.90 1.80; B 0.14 -3.53 0.39"}, "moving_most_across_the_top": "the guest", "at_the_end": {"neighbours": {"B": {"count": 5, "shortest_Å": 1.76, "mean_Å": 1.85}, "Zr": {"count": 3, "shortest_Å": 2.42, "mean_Å": 2.6}}, "charge_e": -0.07, "volume_Å³": 8.9, "moment_μB": 0.0}, "jump_Å": 4.71, "neighbours_left_behind": 6, "other_atoms_that_moved_over_1_Å": [], "band": [[0.0, 0.0], [1.0], [2.3, 0.72], [2.2, 0.71], [2.8, 0.12], [3.1, 0.43], [3.7, 1.09], [4.7, -0.55]], "other_bands'_tops_eV": ["1.13"], "moved_with_spin": false, "rise_in_the_cell's_pressure_from_start_to_top_GPa": -0.29, "estimated_change_at_a_relaxed_volume_eV": {"barrier": -0.01}}, "notes_on_the_results": {"doubts": ["At the end, the guest lies over 1 Å from its place in the hop of the host's own atom."]}}], "run_times": ["r²SCAN relaxations and elastic bands in our DFT code, for a hop into a vacancy, 4 runs (119 atoms): 21 to 36 s each on one H200.", "searches for lower electronic states, and single points in r²SCAN, PBEsol and RPBE, in our DFT code, 5 runs (119 to 120 atoms): 20 to 60 s each on one H200.", "a search for paths on the learned potential PET-MAD-S 1.6, 4 runs (119 atoms): 63 to 958 s each on 4 vCPUs (AMD EPYC, Intel Xeon).", "r²SCAN relaxations and elastic bands in our DFT code, for a hop into a vacancy, 4 runs (119 atoms): 23 to 121 s each on one H100.", "searches for lower electronic states, and single points in r²SCAN, PBEsol and RPBE, in our DFT code, 10 runs (119 to 120 atoms): 21 to 80 s each on one H100.", "r²SCAN relaxations in our DFT code, of a guest on the host's site, 4 runs (120 atoms): 118 to 174 s each on 8 vCPUs (AMD EPYC 9755).", "r²SCAN relaxation of an element's crystal in our DFT code, 2 runs (2 to 12 atoms): 8 to 12 s each on 8 vCPUs (AMD EPYC).", "PBEsol relaxation of an element's crystal in our DFT code, 2 runs (2 to 12 atoms): 7 to 8 s each on 8 vCPUs (AMD EPYC).", "RPBE relaxation of an element's crystal in our DFT code, 2 runs (2 to 12 atoms): 7 to 9 s each on 8 vCPUs (AMD EPYC)."]}